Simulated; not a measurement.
{"formula": "MgCd3Te4", "space_group": "Amm2", "property": "point defect", "of": {"defect": "Cd on Mg's site"}, "method": {"name": "DD-RSH-CAM supercell at one k-point, with the atoms held where r²SCAN+rVV10 left them after a search in PBEsol, and corrected for its size", "program": "VASP 6.6.1, with our DFT code for the band gap and the permittivities, and pydefect 0.10.1 for the correction", "known_error": "This sort of defect wasn't checked systematically, but donors' levels deeper than 0.1 eV were 0.4 eV from measured ones on average, and anion vacancies' 0.2 eV."}, "notes": ["Charges from +2 to −2 were calculated, in a supercell of 48 atoms whose images lie 12.2 Å apart. There, at one mean-value k-point, away from Γ, VASP relaxed 15 defect structures with PBEsol, and then, with r²SCAN+rVV10, the best at each charge that the defect held. A relaxation stops, often at its first step in the second functional, once it is predicted to gain under 4 meV more in the first or 8 meV in the second, and that gain is counted. One that runs out of steps may have up to 50 meV left. The size correction (after Kumagai and Oba) uses a static permittivity of 9.5.", "An electron that might trap itself beside it wasn't sought. Only the nearest neighbours are listed, so longer bonds may be left out.", "The remaining notes are on the crystal's structure and ground state.", "The gap in r²SCAN+rVV10 is typically 20 to 30% too narrow, by our tests.", "With spin–orbit coupling a gap in r²SCAN+rVV10 is usually too narrow, so it needn't be nearer the real one than the gap without."], "structure": {"cell": {"a": 4.596, "b": 9.184, "c": 12.992}, "sites": [["Mg", "2a", 0, 0, 0], ["Cd", "2a", 0, 0, 0.498], ["Cd", "4e", 0.5, 0.2488, 0.249], ["Te", "2b", 0.5, 0, 0.1212], ["Te", "2b", 0.5, 0, 0.6239], ["Te", "4d", 0, 0.247, 0.8752]], "relaxed_in": "r²SCAN+rVV10", "starting_structure": "a calculated one, made by putting other elements into a structure from the Materials Project or the Crystallography Open Database and relaxing it with the learned potential PET-OMat"}, "values": {"host_band_gap_eV": 2.38, "stable_charges": [0], "transition_levels": []}, "ground_state": {"method": "r²SCAN+rVV10", "program": "our DFT code", "energy_above_hull_meV_per_atom": 2, "magnetic_order": "none"}, "notes_on_the_results": {"notes": ["VASP then ran DD-RSH-CAM on two of the defect's structures and on the perfect cell, with the atoms held. Those are the states that were stable in r²SCAN or might become so, and the hybrid hasn't tested any other charge. The valence-band top is the perfect cell's highest level, moved by r²SCAN's step from its k-point to the true top, and the gap of 2.4 eV is DD-RSH-CAM's by our DFT code. These values leave out spin–orbit coupling, which narrows the ground state's gap by 0.25 eV. DD-RSH-CAM's share of exact exchange falls from 100% at short range to 15% at long range, which is the inverse of the crystal's electronic permittivity, and is half way between at 0.4 Å.", "The defect is neutral at every Fermi level, with no level found in the gap. No positive state was found to be stable in the gap (though the crossing (+2/0) lies only 0.29 eV inside the valence band). No negative state was found to be stable in the gap.", "Counting from the valence-band top, the study from r²SCAN+rVV10's energies, in HSE06's gap of 1.9 eV, has no level in the gap.", "At a charge of 0, it has 4 Te at 2.81 Å, where Mg had 4 Te at 2.79 Å."]}, "run_times": {"this_property": ["Our DFT code, r²SCAN DFPT permittivity and Born charges with their ground state (8 atoms, 54 k-points, 250-point k-mesh for the density and further k-points of its own for the field's response): 83 s on 16 vCPUs (AMD EPYC).", "Our DFT code, RPA@r²SCAN dielectric matrix at one q-point with its ground state (8 atoms, 2 k-points, 1,144 empty bands, 150 eV screening cutoff): 20 s on 16 vCPUs (AMD EPYC).", "Our DFT code, DD-RSH-CAM single point (8 atoms, 45 k-points): 55 s on 16 vCPUs (AMD EPYC).", "Our DFT code, DD-RSH-CAM's screened stand-in single point with band energies (8 atoms, 45 k-points, bands at 1 k-point): 72 s on 16 vCPUs (AMD EPYC).", "Our DFT code, r²SCAN single point, 2 runs (8 atoms): 6 s (32 k-points) and 13 s (128 k-points) on 4 vCPUs (AMD EPYC).", "Our DFT code, r²SCAN single point with band energies, 3 runs (8 atoms): from 6 s (32 k-points, bands at 10 k-points) to 23 s (32 k-points, bands at 63 k-points) on 4 vCPUs, summing to 42 s.", "Our DFT code, HSE06 single point with band energies (8 atoms, 45 k-points, bands at 1 k-point): 48 s on 16 vCPUs (AMD EPYC).", "Our DFT code, r²SCAN DFPT Γ-point phonons, permittivity and Born charges with their ground state (8 atoms, 54 k-points, 250-point k-mesh for the density and further k-points of its own for the field's response): 3.9 min on 4 vCPUs (AMD EPYC 9R45).", "pydefect, finite-size charge corrections, 15 runs: 2 s each on 4 vCPUs, summing to 30 s.", "Its runs, timed or not, include those on the perfect crystal, and the semilocal search for the defect's structures."]}}